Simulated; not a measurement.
{"formula": "Te2O3F2", "space_group": "P-1", "property": "point defect", "of": {"defect": "interstitial F"}, "method": {"name": "HSE06 supercell at one k-point, with the atoms held where r²SCAN+rVV10 left them after a search in PBEsol, and corrected for its size", "program": "VASP 6.6.1, with our DFT code for the band gap and the permittivities, and pydefect 0.10.1 for the correction", "known_error": "This sort of defect wasn't checked systematically, but donors' levels deeper than 0.1 eV were 0.3 eV from measured ones on average, and anion vacancies' 0.5 eV."}, "notes": ["Charges from +1 to −1 were calculated, in a supercell of 70 atoms whose images lie 9.9 Å apart. There, at one mean-value k-point, away from Γ, VASP relaxed nine defect structures with PBEsol, and then, with r²SCAN+rVV10, the best at each charge that the defect held. A relaxation stops, often at its first step in the second functional, once it is predicted to gain under 4 meV more in the first or 8 meV in the second, and that gain is counted. One that runs out of steps may have up to 50 meV left. The size correction (after Kumagai and Oba) uses a static permittivity of 8 to 21 by axis.", "Only its likeliest places were calculated, so a lower one may have been missed. Only the nearest neighbours are listed, so longer bonds may be left out.", "The remaining notes are on the crystal's structure and ground state.", "The gap in r²SCAN+rVV10 is typically 20 to 30% too narrow, by our tests."], "caution": "Some of these results are doubtful; see the notes after them.", "structure": {"cell": {"a": 5.073, "b": 6.225, "c": 6.821, "alpha": 98.32, "beta": 110.6, "gamma": 92.58}, "sites": [["Te", "2i", 0.1189, 0.4026, 0.2151], ["Te", "2i", 0.364, 0.0279, 0.7552], ["O", "2i", 0.0104, 0.8726, 0.7044], ["O", "2i", 0.14, 0.6838, 0.0665], ["O", "2i", 0.3874, 0.1504, 0.0699], ["F", "2i", 0.1762, 0.4606, 0.708], ["F", "2i", 0.3897, 0.8019, 0.5224]], "relaxed_in": "r²SCAN+rVV10", "starting_structure": "a calculated one from the Materials Project"}, "values": {"host_band_gap_eV": 4.66, "stable_charges": [1, -1], "transition_levels": [{"charges": "+1/-1", "above_valence_band_eV": 2.11, "below_conduction_band_eV": 2.54}]}, "ground_state": {"method": "r²SCAN+rVV10", "program": "our DFT code", "energy_above_hull_meV_per_atom": 0, "magnetic_order": "none"}, "notes_on_the_results": {"notes": ["VASP then ran HSE06 on four of the defect's structures and on the perfect cell, with the atoms held. Those are the states that were stable in r²SCAN or might become so, and the hybrid hasn't tested any other charge. The valence-band top is the perfect cell's highest level, moved by r²SCAN's step from its k-point to the true top, and the gap of 4.7 eV is HSE06's by our DFT code. These values leave out spin–orbit coupling, which narrows the ground state's gap by 0.06 eV.", "As the Fermi level rises through the gap, the defect's charge goes from +1 to −1. (+1/−1) lies 2.11 eV above the valence-band top and 2.54 eV below the conduction-band bottom. It takes more than one electron at once (negative U), and there the charge 0 lies 0.50 eV higher.", "Counting from the valence-band top, the study from r²SCAN+rVV10's energies, in the same gap, has (+1/−1) at 2.02 eV.", "At a charge of −1, it has 1 Te at 2.06 Å, 2 O at 2.41 Å and 1 F at 2.44 Å. At a charge of +1, it has 1 Te at 1.83 Å.", "HSE06 often makes so wide a gap too narrow, by a few tenths of an eV or, in the widest, by over 2 eV, so levels may lie further from one edge or both than is given, and one just inside the true gap may be missed."]}, "run_times": {"this_property": ["Our DFT code, r²SCAN single point (14 atoms, 48 k-points): 10 s on 4 vCPUs (AMD EPYC).", "Our DFT code, r²SCAN single point (14 atoms, 210 k-points): 9 s on 16 vCPUs (AMD EPYC).", "Our DFT code, r²SCAN single point with band energies, 2 runs (14 atoms): 8 s (112 k-points, bands at 4 k-points) and 11 s (48 k-points, bands at 179 k-points) on 16 vCPUs (AMD EPYC).", "Our DFT code, r²SCAN single point with band energies, 2 runs (14 atoms, 48 k-points): 11 s (bands at 15 k-points) and 12 s (bands at 38 k-points) on 4 vCPUs (AMD EPYC).", "Our DFT code, HSE06 single point with band energies (14 atoms, 36 k-points, bands at 6 k-points): 83 s on 16 vCPUs (AMD EPYC).", "Our DFT code, r²SCAN DFPT Γ-point phonons, permittivity and Born charges with their ground state (14 atoms, 48 k-points, further k-points of its own for the field's response): 34 s on 16 vCPUs (AMD EPYC).", "pydefect, finite-size charge corrections, 20 runs: 2 to 4 s each on 4 vCPUs, summing to 57 s.", "Its runs, timed or not, include those on the perfect crystal, and the semilocal search for the defect's structures."]}}